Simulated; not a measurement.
{"subject": "Diffusion of one Co adatom on Ru(0001) under 3% of biaxial tension", "series": ["Adatoms on Ru(0001) under 3% of biaxial tension, in which the adatom changes", "Co adatoms on Ru(0001), under strain, in which the biaxial strain changes"], "substrate": "The cell has Ru₆₄ and one adatom, in 11.11 × 11.11 Å at 60°, and is 21.9 Å high. It was cut from the hcp crystal (a = 2.697 Å in r²SCAN+rVV10, and r²SCAN+rVV10's c/a of 1.577), with close-packed rows along x, and its lowest 32 atoms are held. The clean slab was relaxed in each semilocal method, also from one random shake, which found nothing lower by over 0.02 eV. No other reconstruction was tried, whatever the real face does.", "method": {"r²SCAN+rVV10": "Plane-wave PAW in the DFT code, with a cutoff of 510 eV (the middle of a smooth one), 3 × 3 k-points centred on Γ, Gaussian smearing of 0.15 eV extrapolated to zero, and a dipole correction. Spin is collinear, with a free moment. Each site and saddle is converged to 0.03 eV/Å on DFT's own forces, and each saddle's DFT curvature along its path is negative or nearly zero, unless a doubt says otherwise. Forces had an SCF tolerance of 1e-6 eV an atom, which is looser than the default. Each energy had the default, and the program's search for lower electronic states.", "PBEsol": "Converged in the same way at its own lattice constant (-0.2%), with a cutoff of 420 eV. Its points began at r²SCAN+rVV10's, and it had no search of its own for other sites or paths.", "RPBE": "Converged in the same way at its own lattice constant (+1.4%), with a cutoff of 420 eV. Its points began at r²SCAN+rVV10's, and it had no search of its own for other sites or paths.", "search": "The learned potential PET-OMat-S v1.0.0, corrected to this case's 13 r²SCAN+rVV10 points, proposed the structures. From 6 unlike places it found 2 sites and traced 2 paths between sites, and 4 exchanges with one surface atom, of which DFT followed the lowest if it came within about 0.6 eV of the hops. Every energy here is DFT's, but which sites a saddle joins, and the stability of each point in other directions, rest on that corrected potential. An exchange that DFT didn't follow can still end far below the adatom's lowest site.", "left_out": "The energies have no zero-point or thermal part, and no spin–orbit coupling. The cell is neutral, and the surface has no defects but those named."}, "known_errors": ["No measurement on a strained, capped, alloyed or partly covered metal was compared. Against 87 measured barriers on flat faces, mostly of metals, r²SCAN+rVV10's median error is 26% (0.08 eV), more often too high than too low, which misses our mark of 20%. Between cases that share an adatom or a substrate and differ by over 0.1 eV, it has the right order in 169 of 186 pairs, with a mean error of 47% of the mean difference. The measurements have errors too, and those of different laboratories sometimes differ severalfold. On the 67 that all three have, the median errors are 25% in r²SCAN+rVV10, 26% in PBEsol and 19% in RPBE.", "Against 26 measured adsorption energies of metal atoms, nearly all on metals, r²SCAN+rVV10's median error is 26% (0.53 eV; always guessing the measured median gives 15%), and it binds too strongly in 21. That misses our mark of 10%.", "A harder search from other starts, begun on another potential, was made for 24 random cases of this sort. It changed none of 31 barriers by over 0.03 eV, and 2 more had a value in only one of the searches. Rearranged structures are only met by chance, and it met one over 0.1 eV below the usual search's lowest in 1 of those cases. In one its lowest site was 1.6 eV (20%) higher.", "In 15 random cases on flat metals, two more layers with a finer k-mesh and more vacuum changed barriers by a mean of 0.01 eV (2% of their mean size) and at most 0.03 eV, and adsorption energies by a mean of 0.04 eV (1% or less of their mean size) and at most 0.14 eV. In 1 case the larger cell gave no barrier. In one more the two cells' lowest sites were unlike structures, 2.8 eV apart.", "In 11 random cases on flat metals, a wider cell changed barriers by a mean of 0.01 eV (3% of their mean size) and at most 0.07 eV, and adsorption energies by a mean of 0.04 eV (1% of their mean size) and at most 0.11 eV. In one more the two cells' lowest sites were unlike structures, 1.1 eV apart."], "meanings": "An adsorption energy is from the clean slab and the free atom, and is negative where the atom binds. A barrier for hopping is the highest saddle on the lowest route that was found from the adatom's lowest site to a copy of it, less that site's energy. A structure counts as rearranged, and not as a site, if an atom of the slab has left its place, or if the adatom lies over 2 Å below where it would touch the slab from above (by covalent radii).", "doubts": ["Some of these results are doubtful; see the notes after them."], "energies_eV": {"barrier for hopping, in the easiest direction": {"r²SCAN+rVV10": 0.258, "PBEsol": 0.381, "RPBE": 0.295}, "adsorption energy": {"r²SCAN+rVV10": -4.197, "PBEsol": -4.975, "RPBE": -3.684}}, "agreement_between_methods": ["The barrier for hopping spans 0.123 eV among these 3 methods, or 40% of their mean size.", "The adsorption energy spans 1.291 eV among these 3 methods, or 30% of their mean size.", "They agree on the sign of each energy that more than one of them gives."], "rates_per_second": {"about": "At 25, 100, 250 and 400 °C, for crossing one copy of that saddle from the site that its barrier counts from, by transition-state theory with no tunnelling or recrossing. Every method takes r²SCAN+rVV10's prefactors, which treat the adatom alone, on a held slab, as a quantum harmonic oscillator. The prefactors haven't been checked against measurements, and an error of 0.1 eV in a barrier changes a rate 49-fold at 25 °C and 5.6-fold at 400 °C.", "hopping, in the easiest direction": {"prefactor": "3.3e12, 3.3e12, 3.2e12, 3.2e12 (from vibrations of 3.6, 3.6 and 5.6 THz at the site, and 4.4 and 5.0 THz across the saddle)", "r²SCAN+rVV10": "1.4e8, 1.1e9, 1.1e10, 3.8e10", "PBEsol": "1.2e6, 2.3e7, 6.9e8, 4.6e9", "RPBE": "3.4e7, 3.4e8, 4.7e9, 2.0e10", "fastest_over_slowest": "1.2e2, 46, 15, 8.3"}}, "routes_in_r²SCAN+rVV10": {"barrier for hopping, in the easiest direction": "Routes of this height span the whole plane. On the corrected potential one of them has 2 moves, of 1.6 and 1.6 Å, and advances by (-2.8, 0.0) Å."}, "sites_and_saddles_in_r²SCAN+rVV10": {"lowest site": {"place": "an hcp hollow (above an atom of the second layer)", "nearest_neighbours_A": "3 Ru at 2.40", "height_over_the_clean_slab's_outermost_atom_A": 1.68, "most_displaced_atom_of_the_slab": "Ru, by 0.15 Å", "adatom's_Bader_charge_e": 0.18, "adatom's_Hirshfeld_moment_muB": 2.29, "cell's_moment_muB": 6.24, "change_in_the_work_function_eV": -0.25, "atoms_around_the_adatom_A": "Co 0.00 0.00 0.00; Ru 1.52 -0.87 -1.65; Ru -1.52 -0.88 -1.64; Ru 0.00 1.75 -1.64; Ru 0.00 -3.20 -1.67; Ru 2.78 1.60 -1.67; Ru -2.78 1.60 -1.67; Ru 0.00 0.00 -3.66"}, "saddle of the hop": {"energy_over_the_lowest_site_eV": 0.258, "place": "0.2 Å from a bridge", "nearest_neighbours_A": "1 Ru at 2.32, 1 Ru at 2.33, 1 Ru at 2.75", "height_over_the_clean_slab's_outermost_atom_A": 1.73, "most_displaced_atom_of_the_slab": "Ru, by 0.18 Å", "adatom's_Bader_charge_e": 0.18, "adatom's_Hirshfeld_moment_muB": 2.32, "cell's_moment_muB": 5.61, "change_in_the_work_function_eV": -0.27, "adatom's_rough_share_of_the_motion_along_the_path": 0.94, "atoms_around_the_adatom_A": "Co 0.00 0.00 0.00; Ru -0.98 1.24 -1.70; Ru 0.58 -1.47 -1.71; Ru 1.89 1.09 -1.68; Ru -2.29 -1.33 -1.70; Ru -0.89 -0.52 -3.72; Ru 0.48 3.48 -1.72; Ru 3.26 -1.33 -1.72"}, "other site 1": {"energy_over_the_lowest_site_eV": 0.205, "place": "an fcc hollow (above no atom of the second layer)", "nearest_neighbours_A": "2 Ru at 2.41, 1 Ru at 2.42", "height_over_the_clean_slab's_outermost_atom_A": 1.74, "most_displaced_atom_of_the_slab": "Ru, by 0.12 Å", "adatom's_Bader_charge_e": 0.18, "adatom's_Hirshfeld_moment_muB": 2.39, "cell's_moment_muB": 4.09, "change_in_the_work_function_eV": -0.3, "atoms_around_the_adatom_A": "Co 0.00 0.00 0.00; Ru -1.48 0.86 -1.70; Ru 0.00 -1.72 -1.70; Ru 1.49 0.86 -1.70; Ru -2.77 -1.60 -1.72; Ru 0.00 3.20 -1.72; Ru 2.77 -1.60 -1.72; Ru -1.38 -0.80 -3.74; Ru 0.00 1.60 -3.74; Ru 1.39 -0.80 -3.74"}}, "clean_surface": {"work_function_eV": {"r²SCAN+rVV10": 4.99, "PBEsol": 5.04, "RPBE": 4.7}, "top_layer's_d_band_centre_from_the_Fermi_level_eV": {"r²SCAN+rVV10": {"Ru": -1.47}}}, "free_atom": {"moment_muB": {"r²SCAN+rVV10": 3.0, "PBEsol": 3.0, "RPBE": 3.0}}, "notes_on_the_results": {"doubts": ["For the saddle of the hop, the program warned in r²SCAN+rVV10 that it couldn't confirm the electronic state as the lowest."]}, "run_times": ["r²SCAN+rVV10 relaxation of a bulk metal in the DFT code (2 atoms): 12 s on 8 vCPUs (AMD EPYC).", "r²SCAN+rVV10 relaxation of a clean slab (64 atoms): 934 s on 16 vCPUs (AMD EPYC).", "search for sites and paths on the learned potential PET-OMat-S v1.0.0 (65 atoms): 107 s on 8 vCPUs (AMD EPYC).", "r²SCAN+rVV10 single points that steer the search in the DFT code, 2 runs (65 atoms): 459 to 500 s each on 16 vCPUs (AMD EPYC).", "search for sites and paths on the learned potential PET-OMat-S v1.0.0, corrected to the DFT points so far, 3 runs (65 atoms): 101 to 250 s each on 8 vCPUs (AMD EPYC).", "r²SCAN+rVV10 points that settle a minimum, and its search for lower states, in the DFT code, 2 runs (65 atoms): 608 to 1,936 s each on 16 vCPUs (AMD EPYC, Intel Xeon).", "r²SCAN+rVV10 points that settle a saddle, and its search for lower states, in the DFT code (65 atoms): 3,436 s on 16 vCPUs (Intel Xeon 6975P-C).", "r²SCAN+rVV10 single point of a clean slab, with the search for lower states, in the DFT code (64 atoms): 1,364 s on 16 vCPUs (AMD EPYC).", "r²SCAN+rVV10 states of a free atom in the DFT code (1 atoms): 152 s on 8 vCPUs (AMD EPYC).", "r²SCAN+rVV10 single points for the adatom's vibrations in the DFT code, 2 runs (65 atoms): 973 to 1,551 s each on 16 vCPUs (AMD EPYC).", "PBEsol relaxation of a bulk metal in the DFT code (2 atoms): 8 s on 8 vCPUs (AMD EPYC).", "PBEsol relaxation of a clean slab, 2 runs (64 atoms): 25 to 280 s each on 16 vCPUs (AMD EPYC).", "PBEsol single point of a clean slab, with the search for lower states, in the DFT code (64 atoms): 391 s on 16 vCPUs (AMD EPYC).", "PBEsol states of a free atom in the DFT code (1 atoms): 26 s on 8 vCPUs (AMD EPYC).", "PBEsol points that settle a minimum, and its search for lower states, in the DFT code, 2 runs (65 atoms): 336 to 348 s each on 16 vCPUs (AMD EPYC, AMD EPYC 9755).", "PBEsol points that settle a saddle, and its search for lower states, in the DFT code (65 atoms): 528 s on 16 vCPUs (AMD EPYC 9755).", "RPBE relaxation of a bulk metal in the DFT code (2 atoms): 8 s on 8 vCPUs (AMD EPYC).", "RPBE relaxation of a clean slab, 2 runs (64 atoms): 18 to 343 s each on 16 vCPUs (AMD EPYC).", "RPBE single point of a clean slab, with the search for lower states, in the DFT code (64 atoms): 341 s on 16 vCPUs (AMD EPYC).", "RPBE states of a free atom in the DFT code (1 atoms): 30 s on 8 vCPUs (AMD EPYC).", "RPBE points that settle a minimum, and its search for lower states, in the DFT code, 2 runs (65 atoms): 457 to 792 s each on 16 vCPUs (Intel Xeon).", "RPBE points that settle a saddle, and its search for lower states, in the DFT code (65 atoms): 688 s on 16 vCPUs (AMD EPYC 9755)."]}